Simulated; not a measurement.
{"formula": "LiTl(IO3)4", "space_group": "P-1", "property": "refractive index and optical absorption", "method": {"name": "r²SCAN+rVV10 by independent particles, moved to HSE06's gap, without excitons, local fields, phonons or spin–orbit coupling", "program": "dft", "known_error": "In our tests on 54 crystals with direct gaps over 1.2 eV, it missed the refractive index measured below the gap by 3% on average, while Abbe numbers were about a quarter too high, and absorption near the edge was often only half the measured."}, "notes": ["Local fields would lower the index and the absorption most for light polarised perpendicular to its layers. In our tests on four layered semiconductors, that index less the one within the layers was 0.2 to 0.6 too high, so a large birefringence may be half the real one, and a small one many times too small or of the wrong sign. If p, d or f levels of Tl and I form a band edge, spin–orbit coupling mixes them, which can brighten a weak or forbidden transition, though not one that parity forbids, and can shrink the spread between polarisations.", "The onsets share the error of HSE06's gap. In our tests on 150 semiconductors to which it gave 1 to 4 eV, HSE06 missed the measured gap by 0.3 eV on average, and was up to about 1 eV too narrow in ionic ones.", "In our tests on five halides of Tl or Pb, HSE06's gap with the coupling was 0.4 to 1.0 eV narrower than the measured one.", "Coordinates of k are in the reciprocal axes of the conventional cell.", "The remaining notes are on the crystal's structure and ground state.", "The gap in r²SCAN+rVV10 is typically 20 to 30% too narrow, by our tests."], "values": {"refractive_index_at_long_wavelengths": 2.06, "electronic_permittivity": 4.23, "refractive_index_at_589_nm": 2.12, "refractive_index_at_589_nm_by_polarisation": {"at 25° from a": 2.03, "at 26° from c": 2.11, "along b": 2.23}, "birefringence_at_long_wavelengths": 0.186, "birefringence_at_589_nm": 0.207, "abbe_number": 21, "onset_of_direct_absorption_at_1_per_μm_eV": 3.82, "onset_above_band_gap_eV": 0.1, "onset_of_direct_absorption_at_10_per_μm_eV": 4.32, "direct_absorption_at_589_nm_per_μm": 0, "efficiency_of_an_ideal_solar_cell_0.5_μm_thick_by_direct_absorption_percent": 0.3}, "structure": {"cell": {"a": 4.83, "b": 6.564, "c": 8.619, "alpha": 85.42, "beta": 89.44, "gamma": 89.74}, "sites": [["Li", "1a", 0, 0, 0], ["Tl", "1c", 0, 0.5, 0], ["I", "2i", 0.0127, 0.8033, 0.6565], ["I", "2i", 0.4915, 0.7229, 0.2663], ["O", "2i", 0.1453, 0.7765, 0.8596], ["O", "2i", 0.2142, 0.0332, 0.6001], ["O", "2i", 0.2392, 0.6209, 0.5734], ["O", "2i", 0.2613, 0.2563, 0.8959], ["O", "2i", 0.2706, 0.9299, 0.1954], ["O", "2i", 0.2873, 0.5087, 0.2]], "relaxed_in": "r²SCAN+rVV10", "starting_structure": "a guess, made by putting other elements into another crystal's structure, and relaxing or resizing it with learned potentials"}, "ground_state": {"method": "r²SCAN+rVV10", "program": "dft", "energy_above_hull_meV_per_atom": 0, "magnetic_order": "none"}, "notes_on_the_results": {"notes": ["Every transition is moved up by 0.91 eV, which makes the least direct gap 3.73 eV, as in HSE06. That is also its band gap, to within 0.02 eV.", "The transition across r²SCAN+rVV10's least direct gap, at the zone-boundary point k = (0.5, 0.5, 0), is forbidden or nearly so: its Kane energy 2|p|²/m is under 0.01 eV. The first transition at that point whose mean Kane energy is 1 eV or more lies 1.32 eV higher.", "Some polarisation reaches 1 per μm at 3.76 eV, and at 4.08 eV all of them do, a spread of 0.32 eV. The first polarisation lies at 38° from b and the last at 42° from a, 88° apart.", "Up to 11 eV, the mean ε₂, smoothed by 0.1 eV, has a peak of 6.5 at 6.2 eV."]}, "run_times": {"this_property": ["HSE06 single point with band energies (18 atoms, 36 k-points, bands at 6 k-points): 17 s on 16 vCPUs (AMD EPYC).", "r²SCAN+rVV10 single point with independent-particle optics (18 atoms, 72 k-points, 36-point k-mesh for the optics, 136 bands, k·p interpolation between the k-points): 19 s on 16 vCPUs (AMD EPYC).", "r²SCAN+rVV10 single point with independent-particle optics (18 atoms, 72 k-points, 1 k-point for the optics, 30 empty bands): 25 s on 16 vCPUs (Intel Xeon).", "Together these used 16 vCPU-minutes."]}}